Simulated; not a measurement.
{"formula": "CsTiBr3", "space_group": "C2/m", "property": "dielectric response", "method": {"name": "r²SCAN+U+rVV10 (U = 1.4 eV on Ti) finite displacements for the vibrations and the Born charges, by forces and Berry phases, and HSE06 perturbation theory for the electronic permittivity, at 0 K, in its magnetic order and averaged over that order's domains", "program": "dft", "known_error": "In our tests of this method on magnetic insulators in which HSE06 gave a value, most of them with a U, the electronic permittivity was typically 5% from the measured one (12 crystals, whose mean errors reached 10%), and the static one typically 7% (15, many measured at room temperature, whose mean errors reached 21%)."}, "notes": ["Perturbation theory here doesn't take r²SCAN with spin, so the electronic permittivity is HSE06's, on the same structure.", "The indices and the reflectance, at normal incidence, hold well below the gap and above the vibrations, and the polarisability is by Clausius and Mossotti's relation. A single permittivity is a mean over directions, and the single index and the reflectance follow from the mean electronic permittivity. The principal indices are listed lowest first, and the birefringence is their spread.", "Tensors have x along a and y in the plane of a and b, and a Born tensor is that of the atom at its site's listed position, with a row for each direction of the field. An element's sites are numbered in the structure's order.", "The listed frequencies are harmonic, at Γ and transverse, with each degenerate set given once. Stability away from Γ wasn't calculated.", "The remaining notes are on the crystal's structure and ground state.", "The crystal's structure is within 0.1 Å of space group P6_3/mmc.", "In our tests on five chlorides and bromides, the gap in r²SCAN with a U was up to 1.5 eV too narrow.", "r²SCAN+U+rVV10 can choose the wrong magnetic order, or give one to a crystal that really has none.", "With a U, an order of the d orbitals can distort a crystal far more than it really does."], "caution": "The crystal's structure or ground state is in some doubt; see the notes after the results.", "structure": {"cell": {"a": 13.143, "b": 7.563, "c": 6.491, "beta": 90.43}, "sites": [["Cs", "4i", 0.3331, 0, 0.2499], ["Ti", "2a", 0, 0, 0], ["Ti", "2c", 0, 0, 0.5], ["Br", "4i", 0.165, 0, 0.7528], ["Br", "8j", 0.0818, 0.2482, 0.2539]], "relaxed_in": "r²SCAN+U+rVV10 (U = 1.4 eV on Ti)", "starting_structure": "a measured one from the Crystallography Open Database"}, "values": {"static_permittivity": 6.61, "electronic_permittivity": 3.33, "ionic_permittivity": 3.29, "refractive_index": 1.82, "principal_refractive_indices": [1.771, 1.776, 1.919], "birefringence": 0.149, "reflectance_below_the_gap": 0.085, "electronic_polarisability_Å3_per_formula_unit": 16.8, "static_permittivity_tensor": [[5.69, 0, -0.2], [0, 5.75, 0], [-0.2, 0, 8.4]], "electronic_permittivity_tensor": [[3.14, 0, -0.01], [0, 3.16, 0], [-0.01, 0, 3.68]], "born_charges_e": [{"site": "Cs", "mean": 1.4, "tensor": [[1.44, 0, 0.01], [0, 1.45, 0], [0.01, 0, 1.29]]}, {"site": "Ti1", "mean": 2.04, "tensor": [[1.4, 0, -0.07], [0, 1.37, 0], [-0.02, 0, 3.34]]}, {"site": "Ti2", "mean": 1.47, "tensor": [[1.53, 0, -0.09], [0, 1.6, 0], [-0.23, 0, 1.26]]}, {"site": "Br1", "mean": -1.04, "tensor": [[-1.25, 0, -0.03], [0, -0.66, 0], [0.01, 0, -1.21]]}, {"site": "Br2", "mean": -1.05, "tensor": [[-0.83, -0.25, 0.05], [-0.23, -1.14, 0.05], [0.05, 0.08, -1.19]]}], "infrared_active_frequencies_cm-1": [41, 57, 58, 72, 84, 85, 98, 98, 118, 191, 195, 199, 235, 238, 254], "permittivity_that_each_adds": [1.08, 0.69, 0.68, 0.0, 0.01, 0.0, 0.03, 0.04, 0.04, 0.08, 0.0, 0.36, 0.13, 0.13, 0.01], "other_optical_frequencies_cm-1": [38, 41, 45, 47, 83, 86, 90, 96, 129, 129, 130, 161], "highest_polar_longitudinal_frequency_cm-1": 257}, "ground_state": {"method": "r²SCAN+U+rVV10", "program": "dft", "energy_above_hull_meV_per_atom": 0, "magnetic_order": "antiferromagnetic", "kind_of_order_is_decided_in_this_method": false}, "notes_on_the_results": {"notes": ["Of the 3.29 that the ions add to the mean permittivity, 1.08 comes from the vibration at 41 cm⁻¹ (kinetic energy 68% Cs and 26% Br), 0.69 from that at 57 cm⁻¹ (66% Cs and 28% Br) and 0.68 from that at 58 cm⁻¹ (66% Cs and 27% Br). The polar vibrations' mean frequency, weighted by what each adds and taken over inverse squares, is 55 cm⁻¹.", "The lowest optical vibration's kinetic energy is 100% Cs, and the highest one's 83% Ti and 17% Br.", "The structure's symmetry forbids piezoelectricity.", "For comparison, the crystal was relaxed again and calculated wholly in PBEsol, with a U of 4 eV on Ti, without dispersion forces. Its volume there is 2.3% larger. Its gap on the k-mesh is then 3.08 eV. That gives a mean electronic permittivity of 3.34 and a static one of 8.87, with the lowest vibration at 27 cm⁻¹. That relaxation, and any run in PBEsol with phonons or Berry phases, count in this record's times, but not in its values.", "The remaining notes are on the crystal's structure and ground state.", "The crystal's relaxation began in space group P6_3/mmc with 10 atoms in the primitive cell, and didn't keep that symmetry.", "The magnetic order is undecided, since the lowest states are too close to rank with confidence.", "The gap depends on the order: in r²SCAN+U+rVV10 and on the same k-points, another state, with a net moment of 2.0 μB per formula unit, has a gap that is 0.12 eV narrower."]}, "run_times": {"this_property": ["r²SCAN+U+rVV10 finite-difference Γ-point phonons with their ground state (20 atoms, 24 k-points, spin-polarised): 2.4 h on 16 vCPUs (AMD EPYC).", "r²SCAN+U+rVV10 single point with Berry-phase polarisation, 31 runs (20 atoms, 60 k-points, spin-polarised): 37 s to 4.1 min each on 16 vCPUs, summing to 58 min.", "HSE06 single point (20 atoms, 8 k-points, spin-polarised): 25 min on 16 vCPUs (Intel Xeon).", "HSE06 DFPT permittivity and Born charges with their ground state, with its SCF unconverged (20 atoms, 8 k-points, spin-polarised): 92 s on 32 vCPUs (Intel Xeon).", "HSE06 DFPT permittivity and Born charges with their ground state (20 atoms, 8 k-points, spin-polarised): 66 min on 32 vCPUs (Intel Xeon).", "PBEsol+U single point, 4 runs (20 atoms, spin-polarised): from 12 s (8 k-points, light settings) to 40 s (18 k-points) on 4 vCPUs (AMD EPYC), summing to 1.7 min.", "PBEsol+U single point (20 atoms, 60 k-points, spin-polarised): 20 s on 16 vCPUs (AMD EPYC).", "PBEsol+U search for the lowest filling of the orbitals, 2 runs (20 atoms, 4 k-points, spin-polarised, light settings): 11 to 55 s each on 4 vCPUs (AMD EPYC).", "PBEsol+U relaxation (20 atoms, 18 k-points, spin-polarised, 7 steps): 26 s on 16 vCPUs (AMD EPYC).", "PBEsol+U single point with band energies, 2 runs (20 atoms, 60 k-points, spin-polarised): 27 s (bands at 36 k-points) and 30 s (bands at 62 k-points) on 16 vCPUs (AMD EPYC).", "PBEsol+U DFPT Γ-point phonons, permittivity and Born charges with their ground state (20 atoms, 18 k-points, 32-point k-mesh for the field's response in a reduced basis, spin-polarised): 56 min on 16 vCPUs (Intel Xeon).", "PBEsol+U DFPT Γ-point phonons with their ground state (20 atoms, 60 k-points, spin-polarised): 56 min on 16 vCPUs (AMD EPYC).", "Together these used 128 vCPU-hours."]}}